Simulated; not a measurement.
{"step": "HCl* → Cl* + H*", "face": "NiAl(110)", "about": "Part of a network of reactions for the thermal atomic layer deposition of NiAl on itself. The slab was cut from the crystal at rev-vdW-DF2's lattice (a = 2.881 Å), and is 6.2 Å thick, with its lowest 50% of atoms held and Al and Ni outermost. In rev-vdW-DF2 it had the lowest surface energy of 8 endings of 5 low-index faces that aren't polar, each in its smallest cell, at chemical potentials midway between those of the film's equilibria with its two neighbouring solids. In rev-vdW-DF2's tests of this slab with Cl, CO and an adatom, a finer k-mesh than the energies' moved an energy of adsorption by up to 0.02 eV (1.2%), a wider cell (where the site was the same) by 0.01 eV (1.1%), and more held layers by 0.04 eV (2.9%), where the percentages are of those energies' mean size.", "method": "Plane-wave PAW DFT in our DFT code. rev-vdW-DF2 made the structures and vibrations, from starts that learned potentials proposed, and r²SCAN+rVV10, optB88-vdW and RPBE are single points on those structures. optB88-vdW is close kin to rev-vdW-DF2, so their agreement shows little, and RPBE has no dispersion, so it binds large fragments too weakly. A star marks what is adsorbed. Each fragment is alone in its cell on a clean face, where a film that grows is crowded and rough. Energies are electronic, with no zero-point energy unless they say so. The slab is Al32Ni32, with its lowest 32 atoms held, in a cell of 0.94 nm² by 22.5 Å, with a dipole correction. Its k-mesh is 2×2 shifted for structures and 3×3 for energies, which are extrapolated from a Gaussian smearing of 0.2 eV. Each energy had a search for lower electronic states. rev-vdW-DF2's also tested for a magnet, and the other methods have spin only where it found one. Wavenumbers are with the slab held still, so by the reduced mass the stretch of a bond to one of its atoms is too low, by up to about half where that atom is much the lighter. Reactants and products are each at their lowest found, and apart, from runs that aren't among those timed here. Free molecules and solids were relaxed in rev-vdW-DF2 too, in cells and meshes of their own, and each method has one cutoff for them and the slab. Atoms count as bonded within 1.22 times the sum of their covalent radii plus 0.1 Å, and hollows of different stacking aren't told apart.", "search": "The learned potential PET-MAD began 18 scans and 40 guesses with the bonds half made, and refined the lowest, which it also tried at 24 other places. Another learned potential climbed from 32 copies of the lowest tops. DFT tried 4 of the lowest paths, and a lower one may exist. Moves between sites and conformers are taken to be faster than the step. One calculator jumped between all these structures, which is the likely cause of any warning on its trajectory's energy.", "known_errors": ["Against 15 barriers of small molecules on Ru, Rh, Ir and NiAl, derived from measurements (three are those of functionals that match molecular beams, one of them RPBE), the mean absolute error was 0.41 eV (46% of the mean size) in rev-vdW-DF2, 0.50 (55%) in r²SCAN+rVV10, 0.35 (39%) in optB88-vdW and 0.16 (18%) in RPBE. On average rev-vdW-DF2 put the 7 from the gas 0.56 eV (77%) too low, the 5 splittings on the surface 0.29 eV (31%) too low and the 3 recombinations 0.28 eV (22%) too high. In rev-vdW-DF2, 29 differences between them of over 0.2 eV (0.87 on average) were 58% off, and 86% had the right sign. So rev-vdW-DF2 missed our pass mark (0.2 eV and 25%, with differences under 50% off and 85% right in sign). RPBE met it. Trends between faces are barely tested. No measured case had a halogen, a precursor or a large ligand, or was on Mo or a silicide.", "A random 162 steps were searched again on PET-MAD alone, about three times as hard and from another seed. In rev-vdW-DF2 its top was over 0.1 eV lower (about 14% of a typical barrier) in 24, and that much higher in 11. Only 10 of the lower ones were converged saddles that lead to the products, and those were at most 0.5 eV lower.", "As a test of the program alone, VASP made r²SCAN+rVV10 single points on the same structures for 1099 steps of smaller fragments without spin. Its barriers differed from our DFT code's by a mean 0.004 eV (0.6% of their mean size), and by at most 0.03."], "outcome": "The top is a saddle that was converged on DFT's forces, with a negative curvature along its mode. DFT relaxations from its two sides gave the structures before and after it. Those could stop at 0.05 eV/Å, so either may be a shelf and no true minimum.", "top_above_the_reactants_eV": {"rev-vdW-DF2": 0.15, "r²SCAN+rVV10": 0.13, "optB88-vdW": 0.19, "RPBE": 0.31, "range": "0.18 eV, 92% of their mean size (0.06 eV without RPBE)"}, "top_above_the_free_molecule_eV": {"rev-vdW-DF2": -0.08, "r²SCAN+rVV10": -0.1, "optB88-vdW": -0.08, "RPBE": 0.31, "range": "0.41 eV, 288% of their mean size (0.02 eV without RPBE)", "signs": "differ, but only by RPBE's"}, "reaction_energy_eV": {"rev-vdW-DF2": -1.12, "r²SCAN+rVV10": -1.4, "optB88-vdW": -1.07, "RPBE": -0.75, "range": "0.65 eV, 60% of their mean size (0.33 eV without RPBE)", "signs": "agree"}, "rates": {"about": "By transition-state theory, at kT/h over the highest in free energy of the top and the two sides, with no tunnelling, diffusion or count of equivalent paths. Where two fragments meet, a constant is per site, and is to be multiplied by both coverages. The adsorbate's atoms vibrate harmonically on a rigid slab, with imaginary modes and those under 50 cm⁻¹ raised to that, which understates the entropy of what is loosely bound.", "°C": [200, 300, 400], "forward": {"rev-vdW-DF2_zero_point_change_to_the_top_eV": -0.09, "rev-vdW-DF2_prefactor_over_the_top_at_300_°C_per_s": "1.9e+12", "log10_rate_constant_per_s": {"rev-vdW-DF2": [11.6, 11.8, 11.9], "r²SCAN+rVV10": [11.8, 11.9, 12.0], "optB88-vdW": [11.2, 11.4, 11.6], "RPBE": [10.0, 10.4, 10.7], "range": [1.8, 1.5, 1.3], "range_without_RPBE": [0.6, 0.5, 0.4]}}, "backward": {"rev-vdW-DF2_zero_point_change_to_the_top_eV": -0.09, "rev-vdW-DF2_prefactor_over_the_top_at_300_°C_per_s": "4.2e+13", "log10_rate_constant_per_s": {"rev-vdW-DF2": [1.0, 3.3, 4.9], "r²SCAN+rVV10": [-1.8, 1.0, 2.9], "optB88-vdW": [1.1, 3.4, 5.0], "RPBE": [3.2, 5.1, 6.5], "range": [5.0, 4.1, 3.6], "range_without_RPBE": [2.9, 2.4, 2.1]}}, "from_the_gas": {"about": "Of an ideal gas that is trapped at every collision, and then either leaves or takes this step, on 15 sites a nm².", "collisions_per_site_and_s_at_10_Pa": [13000.0, 12000.0, 11000.0], "log10_chance_per_collision": {"rev-vdW-DF2": [-0.3, -0.4, -0.4], "r²SCAN+rVV10": [-0.2, -0.3, -0.3], "optB88-vdW": [-0.3, -0.4, -0.5], "RPBE": [-4.1, -3.6, -3.2], "range": [3.9, 3.3, 2.9], "range_without_RPBE": [0.1, 0.1, 0.2]}}}, "in_rev-vdW-DF2": {"apart": {"HCl*": "no bond to the slab", "Cl*": "Cl to 1 Al and 2 Ni", "H*": "H to 1 Al and 2 Ni"}, "along_the_path": {"before": {"eV_against_the_top_on_the_structures_mesh": -0.13, "parting_Cl1–H2_Å": 1.32, "bonded": "no bond to the slab"}, "top": {"eV_against_the_top_on_the_structures_mesh": 0.0, "parting_Cl1–H2_Å": 1.49, "bonded": "Cl to 1 Al"}, "after": {"eV_against_the_top_on_the_structures_mesh": -1.25, "parting_Cl1–H2_Å": 3.65, "bonded": "Cl to 1 Al and 1 Ni; H to 2 Ni"}}, "at_the_top": {"bonds_to_the_slab_Å": {"Cl1–Al(s)": [2.67]}, "own_bonds_Å": {"Cl1–H2": 1.49}, "bader_charge_e": -0.33, "bader_charges_e": {"Cl1": -0.48, "H2": 0.15}, "work_function_eV": {"clean": 4.89, "with_it": 5.07}, "largest_move_of_a_slab_atom_Å": 0.11, "wavenumbers_cm-1": "413i 33i 63 160 258 906", "structure_Å": "Cl1 0.00 0.00 2.59; H2 -0.77 0.54 1.44; Al(s) 0.72 -0.51 0.07"}}, "notes": ["No barrier was sought between the gas and its adsorbed state."], "run_times": ["a search for a fragment's poses with the learned potential PET-MAD (66 atoms): 131 s on 16 vCPUs (AMD EPYC).", "a search for a step's saddles with the learned potential PET-MAD (66 atoms): 791 s on 16 vCPUs (AMD EPYC).", "rev-vdW-DF2 search for a saddle and its ends in our DFT code, with the learned potential PET-MAD choosing the steps, 2 runs (66 atoms): 372 to 590 s each on 16 vCPUs (AMD EPYC).", "rev-vdW-DF2 relaxation of a slab in our DFT code (64 atoms): 23 s on 16 vCPUs (AMD EPYC).", "rev-vdW-DF2 single point on a slab in our DFT code, with a search for lower electronic states, 3 runs (64 to 66 atoms): 11 to 182 s each on 16 vCPUs (AMD EPYC).", "r²SCAN+rVV10 single point on a slab in our DFT code, with a search for lower electronic states, 2 runs (64 to 66 atoms): 71 to 106 s each on 16 vCPUs (AMD EPYC).", "optB88-vdW single point on a slab in our DFT code, with a search for lower electronic states, 2 runs (64 to 66 atoms): 18 to 41 s each on 16 vCPUs (AMD EPYC).", "RPBE single point on a slab in our DFT code, with a search for lower electronic states, 2 runs (64 to 66 atoms): 17 to 29 s each on 16 vCPUs (AMD EPYC).", "searches for saddles and their ends with a learned potential, and not DFT (66 atoms): 22 s on one shared H100.", "rev-vdW-DF2 force constants of an adsorbate by finite differences in our DFT code (66 atoms): 99 s on 16 vCPUs (AMD EPYC)."]}